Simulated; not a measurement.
{"formula": "Be2TeSe", "space_group": "P-4m2", "property": "surface energy and band edges", "of": {"face": "(1 1 0)", "termination": "half a plane of Be, with TeSe at 1.36 Å beneath it as cut"}, "method": {"name": "r²SCAN on a slab, with HSE06 for the band edges that are marked so", "program": "dft", "known_error": "In our tests on ten faces, ionisation energies were on average 0.4 eV off in HSE06 and 0.8 in r²SCAN, and up to 1.1 and 1.7 too low (MgO), and seven faces' affinities 0.3 and 0.4 eV off on average, and up to 0.9 and 1.2; the surface energy is untested."}, "notes": ["The cut leaves half of one plane on each side, and a face that ends in a whole plane can have very different values.", "The cut breaks 6.8 Be–Se (2.28 Å) and 6.8 Be–Te (2.41 Å) bonds per nm², for the two new faces together.", "The slab is bare and stoichiometric. A learned potential (PET-OMat) chose its cut and starting positions, from which r²SCAN relaxed it, with its middle held. A reconstruction may have been missed.", "The remaining notes are on the crystal's structure and ground state.", "The gap in r²SCAN is typically 20 to 30% too narrow, by our tests.", "With spin–orbit coupling a gap in r²SCAN is usually too narrow, so it needn't be nearer the real one than the gap without."], "caution": "Some of these results are doubtful; see the notes after them.", "values": {"surface_energy_J_per_m2": 0.73, "ionisation_energy_eV": 6.07, "electron_affinity_eV": 3.79, "ionisation_energy_hse06_eV": 6.32, "electron_affinity_hse06_eV": 3.7, "gap_at_face_eV": 2.29, "tensile_surface_stress_averaged_over_directions_N_per_m": -0.5, "outer_atoms_move_out_from_slab_middle_A": {"Be": -1.7}}, "structure": {"cell": {"a": 3.834, "c": 5.407}, "sites": [["Be", "2g", 0, 0.5, 0.2705], ["Te", "1a", 0, 0, 0], ["Se", "1c", 0.5, 0.5, 0.5]], "relaxed_in": "r²SCAN", "starting_structure": "a calculated one from the Open Quantum Materials Database", "slab": {"atoms": 32, "thickness_A": 21.7, "surface_cell": {"a": 5.41, "b": 5.42, "gamma": 90.0}}}, "ground_state": {"method": "r²SCAN", "program": "dft", "energy_above_hull_meV_per_atom": 42, "magnetic_order": "none"}, "notes_on_the_results": {"notes": ["Relaxing moves Be atoms by up to 1.8 Å, so the values are of a face that has rearranged, and may no longer end as it was cut.", "The values leave out spin–orbit coupling, which takes the crystal's gap from 2.29 to 2.04 eV, and can move both band edges."]}, "run_times": {"this_property": ["The learned potential PET-OMat, first guess at the structure, which DFT may not use (4 atoms): 10 s on 4 vCPUs (AMD EPYC).", "The learned potential PET-OMat, screening and relaxations of candidate slabs, 4 runs (at most 128 atoms): from 42 s (1 face) to 2.0 min (12 faces) on 16 vCPUs, summing to 4.3 min.", "r²SCAN relaxation in a fixed cell, 6 runs (cell with vacuum): from 14 s (24 atoms, 15 k-points, 4 steps) to 22 s (40 atoms, 9 k-points, 4 steps) on 16 vCPUs (Intel Xeon), summing to 1.8 min.", "r²SCAN single point, 12 runs: from 11 s (4 atoms, 168 k-points) to 76 s (24 atoms, 24 k-points, cell with vacuum) on 4 vCPUs (Intel Xeon), summing to 8.1 min.", "r²SCAN single point, 5 runs: from 9 s (32 atoms, 16 k-points, cell with vacuum) to 2.2 min (56 atoms, 72 k-points, cell with vacuum) on 16 vCPUs, summing to 4.0 min.", "r²SCAN single point with band energies, 3 runs (cell with vacuum): from 36 s (24 atoms, 24 k-points, bands at 33 k-points) to 96 s (40 atoms, 12 k-points, bands at 22 k-points) on 16 vCPUs (Intel Xeon), summing to 3.6 min.", "r²SCAN single point with band energies (4 atoms, 108 k-points, bands at 1 k-point): 6 s on 4 vCPUs (Intel Xeon).", "HSE06 single point with band energies (4 atoms, 108 k-points, bands at 1 k-point): 6 s on 16 vCPUs (AMD EPYC).", "HSE06 single point, 3 runs (cell with vacuum): from 23 s (16 atoms, 12 k-points) to 65 s (28 atoms, 6 k-points) on 16 vCPUs (Intel Xeon), summing to 2.5 min.", "Together these used 4.9 vCPU-hours.", "These runs were for 4 cuts of its faces together."]}}